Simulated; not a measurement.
{"formula": "KLiTlBr3", "space_group": "P2_1/m", "property": "Bader charges", "method": {"name": "r²SCAN+rVV10, with Bader's analysis of the density", "program": "our DFT code", "known_error": "In our tests on over 100 crystals, our DFT code's and VASP's mean charges of an element differed by 0.01 e in the median, and by about 0.3 e at most, in perchlorates, where our DFT code's match a calculation with all the electrons."}, "notes": ["Sites are numbered by element in the order of the structure's list, and are given only where an element's atoms differ by 0.05 e or more.", "A Bader charge is not an oxidation state: in a salt it's usually smaller, and in an alloy it also counts how the atoms share the space.", "Our own script averages the atoms' charges, and gives any maximum of the density on a bond between two like atoms of a non-metal or metalloid to those atoms.", "The values leave out spin–orbit coupling.", "The remaining notes are on the crystal's structure and ground state.", "Without spin–orbit coupling, the gap in r²SCAN+rVV10 of a halide of Tl or Pb is typically about 10% too narrow.", "With spin–orbit coupling a gap in r²SCAN+rVV10 is usually too narrow, so it needn't be nearer the real one than the gap without."], "values": {"mean_charges_e": {"K": 0.85, "Li": 0.89, "Tl": 0.67, "Br": -0.8}, "charges_of_unlike_sites_e": {"Br1": -0.81, "Br2": -0.71, "Br3": -0.89}, "mean_basin_volumes_Å3": {"K": 21.7, "Li": 3.8, "Tl": 33.5, "Br": 42.2}}, "structure": {"cell": {"a": 9.802, "b": 4.296, "c": 9.677, "beta": 94.33}, "sites": [["K", "2e", 0.1458, 0.25, 0.1869], ["Li", "2e", 0.0923, 0.25, 0.5918], ["Tl", "2e", 0.6254, 0.25, 0.1865], ["Br", "2e", 0.1128, 0.25, 0.846], ["Br", "2e", 0.6188, 0.25, 0.8681], ["Br", "2e", 0.8356, 0.25, 0.5234]], "relaxed_in": "r²SCAN+rVV10", "starting_structure": "a calculated one from the Alexandria database"}, "ground_state": {"method": "r²SCAN+rVV10", "program": "our DFT code", "energy_above_hull_meV_per_atom": 46, "magnetic_order": "none"}, "notes_on_the_results": {"notes": ["The basins leave out 9% of the cell, where the density is under 0.001 electrons per bohr³."]}, "run_times": {"this_property": ["Our DFT code, r²SCAN+rVV10 single point with Bader charges (12 atoms, 90 k-points): 9 s on 16 vCPUs (Intel Xeon)."]}}